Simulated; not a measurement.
{"formula": "Cu2CdSnTe2S2", "space_group": "Fmm2", "property": "point defect", "of": {"defect": "Mg on Cu's site"}, "method": {"name": "r²SCAN+rVV10 supercell at one k-point, searched from several starting structures in PBEsol, corrected for its size, and set against HSE06's band edges", "program": "VASP 6.6.1, with our DFT code for the band edges and the permittivity, and pydefect 0.10.1 for the correction", "known_error": "Twenty donors' levels were 0.15 eV from measured ones on average, but the seven deeper than 0.1 eV were 0.4 off and the worst 1.4; formation energies were 0.5 eV off for Schottky and Frenkel pairs, nearly all in halides, and a like calculation of neutral oxygen vacancies was 0.8 eV off; those tests had no host whose gap r²SCAN closes."}, "notes": ["The remaining notes are on the crystal's structure and ground state.", "r²SCAN+rVV10 puts Cu's and Ag's filled d levels too high, so such a compound's gap is typically 0.6 to 1.1 eV too narrow, and can close."], "caution": "Some of these results are doubtful; see the notes after them.", "structure": {"cell": {"a": 8.31, "b": 8.333, "c": 11.581}, "sites": [["Cu", "8b", 0.25, 0.25, 0], ["Cd", "4a", 0, 0, 0.2059], ["Sn", "4a", 0, 0, 0.7189], ["Te", "8c", 0, 0.247, 0.3694], ["S", "8d", 0.2372, 0, 0.5879]], "relaxed_in": "r²SCAN+rVV10", "starting_structure": "a calculated one from the Open Quantum Materials Database"}, "values": {"host_band_gap_eV": 0.56, "stable_charges": [1, 0], "transition_levels": [{"charges": "+1/0", "above_valence_band_eV": 0.55, "below_conduction_band_eV": 0.01, "kind": "shallow donor"}], "formation_energy_with_fermi_level_at_valence_band_top_eV": {"+1": 0.6, "0": 1.15, "-1": 2.36}, "formation_energy_with_fermi_level_in_mid_gap_eV": 0.88, "growth_for_these_energies": {"favours_the_defect": "most", "chemical_potentials_from_elements_at_0_K_eV": {"Mg": -2.61, "Cu": 0.0}, "in_equilibrium_with": ["the phases into which the crystal would decompose, in its place", "solid SnTe from the Materials Project", "solid Cu₃SnS₄ from Alexandria", "solid Cu₅Sn₂Te₇ from the Materials Project", "solid MgS from the Materials Project"]}}, "ground_state": {"method": "r²SCAN+rVV10", "program": "our DFT code", "energy_above_hull_meV_per_atom": 58, "magnetic_order": "none"}, "notes_on_the_results": {"notes": ["Charges from +1 to −3 were calculated, in a supercell of 48 atoms whose images lie 11.0 Å apart. There, at one mean-value k-point, away from Γ, VASP relaxed 21 defect structures with PBEsol, and then, with r²SCAN+rVV10, the best at each charge that the defect held. A relaxation stops, often at its first step in the second functional, once it is predicted to gain under 4 meV more in the first or 8 meV in the second, and that gain is counted. One that runs out of steps may have up to 50 meV left. The size correction (after Kumagai and Oba) uses a static permittivity of 12.0 to 13.9 by axis, from our DFT code's perturbation theory with r²SCAN. That functional gives this crystal a direct gap of only 0.06 eV, so the permittivity is a rough one, from a coarse k-mesh that avoids the points of high symmetry.", "Aligned by the mean electrostatic potential, HSE06's valence-band top lies 0.43 eV below r²SCAN+rVV10's, and its conduction-band bottom 0.09 eV above r²SCAN+rVV10's, whose gap is 0.04 eV with the supercell's settings. Since its bands meet or nearly do, r²SCAN+rVV10's edges needn't be the same states as HSE06's, so whatever rests on them is rough. Spin–orbit coupling is left out, and may narrow that gap by up to a few tenths of an eV. Unless it is said below, a deep level stays put while those edges move, so its depth changes by that edge's shift.", "The level (+1/0) is shallow: no deeper state of its electron was found by a search that began in PBEsol, and a hydrogen-like model with a calculated band mass of 0.11 free-electron masses binds it by under 0.01 eV. No negative state was found to be stable in the gap (though the crossing (+1/−1) lies only 0.32 eV inside the conduction band).", "At a charge of +1, it has 2 S at 2.47 Å and 2 Te at 2.72 Å, where Cu had 2 S at 2.32 Å and 2 Te at 2.57 Å.", "At a charge of −1 it or the atoms near it can rearrange, but the best such structure that was found misses being stable by 0.65 eV where it comes nearest: it has 2 S at 2.39 to 2.49 Å and 2 Te at 2.73 to 2.79 Å, where Cu had 2 S at 2.32 Å and 2 Te at 2.57 Å.", "These energies put the crystal 58 meV per atom above its competing phases of other formulas, so it is taken as level with them, which narrows the chemical potentials' range or fixes them.", "At a charge of −1, −2 and −3 at least one starting structure didn't settle, or rearranged the whole cell, and is left out.", "With the Fermi level at the valence-band top, the formation energy is 3.66 eV at a charge of −2 and 4.72 eV at −3. By these runs those charges are never stable, and in a larger cell the defect may not keep them.", "No growth is in equilibrium with so unstable a crystal. Its own atoms' chemical potentials are on average 0.06 eV higher than those that are used, and one element's may be many times that, which would shift the formation energies, but not the levels.", "With so narrow a gap in r²SCAN the bands are far from parabolic, so the band mass is rough, and so is a shallow level's depth. Only the nearest neighbours are listed, so longer bonds may be left out."]}, "run_times": {"this_property": ["Our DFT code, r²SCAN single point, 2 runs (8 atoms): 5 s (4×4×4 k-mesh) and 51 s (432 k-points) on 4 vCPUs.", "Our DFT code, r²SCAN single point with band energies, 4 runs (8 atoms): from 8 s (5×5×5 k-mesh, bands at 4 k-points) to 50 s (245 k-points, bands at 183 k-points) on 4 vCPUs, summing to 96 s.", "Our DFT code, HSE06 single point with band energies, 2 runs (8 atoms, 75 k-points): 56 s (bands at 4 k-points) and 86 s (bands at 2 k-points) on 16 vCPUs.", "Our DFT code, HSE06 single point (8 atoms, 75 k-points): 65 s on 16 vCPUs (Intel Xeon).", "Our DFT code, r²SCAN DFPT permittivity and Born charges with their ground state (8 atoms, 45 k-points): 9.7 min on 4 vCPUs (Intel Xeon Platinum 8488C).", "Our DFT code, r²SCAN DFPT Γ-point phonons with their ground state (8 atoms, 45 k-points): 7.8 min on 16 vCPUs (AMD EPYC).", "pydefect, finite-size charge corrections, 23 runs: 2 s each on 4 vCPUs, summing to 46 s.", "Its runs, timed or not, include those on the perfect crystal, and any on an element, but not those behind its hull of competing phases."]}}